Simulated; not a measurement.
{"formula": "NaMo6Cl13", "space_group": "P-1", "property": "surface energy and band edges", "of": {"face": "(0 1 -1)", "termination": "Na (out of NaCl), with Cl (out of NaCl) at 0.49 Å and Cl at 1.05 Å beneath it as cut"}, "method": {"name": "r²SCAN+U+rVV10 (U = 2.7 eV on Mo) on a slab, with HSE06 for the band edges that are marked so", "program": "dft", "known_error": "In our tests on ten faces, ionisation energies were on average 0.4 eV off in HSE06 and 0.8 in r²SCAN, and up to 1.1 and 1.7 too low (MgO), and seven faces' affinities 0.3 and 0.4 eV off on average, and up to 0.9 and 1.2; the surface energy is untested. No slab in those tests had a U."}, "notes": ["The cut isn't flat, but goes round some atoms.", "The cut breaks 4.8 Na–Cl (2.72 to 3.17 Å) bonds per nm², for the two new faces together.", "With a U, the d or f electrons at a face may have several states, and no other was sought.", "The slab is bare and stoichiometric. A learned potential (PET-OMat) chose its cut and starting positions, from which r²SCAN+U+rVV10 relaxed it, with its middle held. A reconstruction may have been missed.", "The remaining notes are on the crystal's structure and ground state.", "A U works against bonds between atoms of Mo or W, and favours moments in their place. There are such bonds in this crystal, whose energy above the hull may therefore be much too high, unless the competing phases have them too.", "In our tests on five chlorides and bromides, the gap in r²SCAN with a U was up to 1.5 eV too narrow."], "caution": "The crystal's structure or ground state is in some doubt; see the notes after the results.", "structure": {"cell": {"a": 8.853, "b": 8.976, "c": 13.871, "alpha": 96.46, "beta": 101.19, "gamma": 115.51}, "sites": [["Na", "2i", -0.007, 0.2386, 0.2761], ["Mo", "2i", 0.2935, 0.9913, 0.4361], ["Mo", "2i", 0.3081, 0.3789, 0.043], ["Mo", "2i", 0.3642, 0.5443, 0.9008], ["Mo", "2i", 0.3961, 0.7677, 0.4745], ["Mo", "2i", 0.4429, 0.0072, 0.6202], ["Mo", "2i", 0.4543, 0.3065, 0.913], ["Cl", "2i", 0.024, -0.0128, 0.3573], ["Cl", "2i", 0.0517, 0.2119, 0.0955], ["Cl", "2i", 0.1428, 0.2416, 0.8664], ["Cl", "2i", 0.1465, 0.7722, 0.5296], ["Cl", "2i", 0.1817, 0.5816, 0.7611], ["Cl", "2i", 0.2311, 0.616, 0.0306], ["Cl", "2i", 0.2614, 0.4626, 0.4348], ["Cl", "2i", 0.2561, 0.7631, 0.2978], ["Cl", "2i", 0.3444, 0.2158, 0.5759], ["Cl", "2i", 0.3765, 0.0316, 0.7916], ["Cl", "2i", 0.4036, 0.1542, 0.0525], ["Cl", "2i", 0.4576, 0.2072, 0.3465], ["Cl", "2i", 0.484, 0.5244, 0.218]], "relaxed_in": "r²SCAN+U+rVV10 (U = 2.7 eV on Mo)", "starting_structure": "a calculated one from the Materials Project", "slab": {"atoms": 120, "thickness_A": 22.7, "surface_cell": {"a": 8.85, "b": 14.39, "gamma": 99.2}}}, "values": {"surface_energy_J_per_m2": 0.15, "ionisation_energy_eV": 6.76, "electron_affinity_eV": 3.68, "ionisation_energy_hse06_eV": 6.87, "electron_affinity_hse06_eV": 3.31, "gap_at_face_eV": 3.08, "tensile_surface_stress_averaged_over_directions_N_per_m": -0.1, "outer_atoms_move_out_from_slab_middle_A": {"Na": -0.91}}, "ground_state": {"method": "r²SCAN+U+rVV10", "program": "dft", "energy_above_hull_meV_per_atom": 287, "magnetic_order": "none"}, "notes_on_the_results": {"notes": ["The remaining notes are on the crystal's structure and ground state.", "The lowest calculated mixture of competing phases rests on the fitted energy of Mo, with which that metal's compounds are usually off by 0.1 eV for each of its atoms, and seldom by over 0.3. Alloys and other metal-rich compounds of Mo are left out in r²SCAN+U+rVV10, and one of them might lower the mixture."]}, "run_times": {"this_property": ["The learned potential PET-OMat, first guess at the structure, which DFT may not use (40 atoms): 16 s on 4 vCPUs (AMD EPYC).", "The learned potential PET-OMat, screening and relaxations of candidate slabs, 5 runs: from 2.3 min (at most 128 atoms, 1 face) to 13 min (at most 128 atoms, 12 faces) on 16 vCPUs, summing to 27 min.", "r²SCAN+U+rVV10 relaxation in a fixed cell, 8 runs (4 k-points, cell with vacuum): from 19 s (40 atoms, 5 steps) to 4.4 min (120 atoms, 5 steps) on 16 vCPUs, summing to 15 min.", "r²SCAN+U+rVV10 single point, 21 runs: from 10 s (40 atoms, 4 k-points, cell with vacuum) to 14 min (120 atoms, 28 k-points, cell with vacuum) on 16 vCPUs, summing to 43 min.", "r²SCAN+U+rVV10 single point with band energies, 6 runs: from 8 s (40 atoms, 12 k-points, bands at 1 k-point) to 4.4 min (120 atoms, 6 k-points, bands at 17 k-points, cell with vacuum) on 16 vCPUs, summing to 14 min.", "HSE06 single point with band energies (40 atoms, 8 k-points, bands at 1 k-point): 34 s on 32 vCPUs (Intel Xeon).", "HSE06 single point, 4 runs (cell with vacuum): from 48 s (40 atoms, 4 k-points) to 3.9 min (80 atoms, 2 k-points) on 16 vCPUs, summing to 9.0 min.", "Together these used 29 vCPU-hours.", "These runs were for 5 cuts of its faces together."]}}